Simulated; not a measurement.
{"formula": "TlMgAlCl6", "space_group": "P312", "property": "spin–orbit splittings at the band edges", "method": {"name": "r²SCAN with spin–orbit coupling", "program": "dft", "known_error": "In our tests on 11 semiconductors with no atom heavier than tellurium, r²SCAN's split-off energies were typically 5% under the measured ones (in Carrier and Wei, arXiv:cond-mat/0403409), while its gaps are usually too narrow, and its spin splittings have had only one test against measurement (Sakano et al., arXiv:1205.3005)."}, "notes": ["The bands, and so the gap, were made self-consistent with spin–orbit coupling, with no atom moved.", "Coordinates of k are in the reciprocal axes of the conventional cell.", "The remaining notes are on the crystal's structure and ground state.", "Without spin–orbit coupling, the gap in r²SCAN+rVV10 of a halide of Tl or Pb is typically about 10% too narrow.", "With spin–orbit coupling a gap in r²SCAN+rVV10 is usually too narrow, so it needn't be nearer the real one than the gap without."], "structure": {"cell": {"a": 6.27, "c": 7.025}, "sites": [["Tl", "1a", 0, 0, 0], ["Mg", "1d", "1/3", "2/3", 0.5], ["Al", "1f", "2/3", "1/3", 0.5], ["Cl", "6l", 0.3773, 0.0186, 0.6931]], "relaxed_in": "r²SCAN+rVV10", "starting_structure": "a calculated one from the Alexandria database"}, "values": {"r²SCAN_gap_without_the_coupling_eV": 4.88, "r²SCAN_gap_with_the_coupling_eV": 4.36, "valence_top_at": "near k = (0.67, −0.33, 0.19)", "conduction_bottom_at": "near k = (0.67, −0.33, 0.23)", "valence_spin_splitting_meV": 4, "conduction_spin_splitting_meV": 270}, "ground_state": {"method": "r²SCAN+rVV10", "program": "dft", "energy_above_hull_meV_per_atom": 53, "magnetic_order": "none"}, "notes_on_the_results": {"notes": ["Without the coupling, neither edge is a threefold level that lies clear of the other bands, so no split-off energy is given.", "Spins at the valence edge: the band's two branches lie 3.6 meV apart. The edge is a valley away from the k-points at which time reversal makes them meet, so it has no linear coefficient.", "Spins at the conduction edge: the band's two branches lie 272 meV apart, with their spins along [0 0 1]. The edge is a valley away from the k-points at which time reversal makes them meet, so it has no linear coefficient. Of such points the band comes nearest to the edge at A, 187 meV higher, near which its branches part by 2αk, with α of 0.33 eV Å across [0 0 1] and 0.11 along it."]}, "run_times": {"this_property": ["r²SCAN single point, 2 runs (9 atoms): 10 s (4×4×4 k-mesh) and 17 s (192 k-points) on 4 vCPUs (Intel Xeon).", "r²SCAN single point with band energies, 3 runs (9 atoms, 4×4×4 k-mesh): from 20 s (bands at 24 k-points) to 24 s (bands at 39 k-points) on 4 vCPUs (Intel Xeon), summing to 66 s.", "r²SCAN+SOC single point with band energies (9 atoms, 4×4×4 k-mesh, with a search for the band edges over many further k-points): 30 s on 16 vCPUs (Intel Xeon).", "Together these used 14 vCPU-minutes."]}}